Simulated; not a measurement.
{"formula": "LiYF4", "space_group": "I4_1/a", "property": "band gap", "method": {"name": "HSE06, without phonons or spin–orbit coupling, but for the values that name the coupling", "program": "dft"}, "notes": ["Coordinates of k are in the reciprocal axes of the conventional cell."], "caution": "The crystal's structure or ground state is in some doubt; see the notes after the results.", "values": {"band_gap_eV": 10.33, "gap_type": "indirect, but nearly direct", "valence_top_at": "zone-boundary point k = (0, 0, 1)", "conduction_bottom_at": "Γ", "least_direct_gap_eV": 10.34, "least_direct_gap_at": "Γ", "band_gap_with_spin_orbit_eV": 10.33}, "measured": ["Measured: band gap 10.0 eV (scheelite).", "Measured: band gap 10.48 eV.", "Measured: band gap 10.3 eV (scheelite, single crystal)."], "structure": {"origin_choice": 2, "cell": {"a": 5.158, "c": 10.73}, "sites": [["Li", "4a", 0, 0.25, 0.125], ["Y", "4b", 0, 0.25, 0.625], ["F", "16f", 0.1638, 0.0305, 0.794]], "relaxed_in": "r²SCAN", "starting_structure": "a calculated one from the Materials Project"}, "ground_state": {"method": "r²SCAN", "program": "dft", "energy_above_hull_meV_per_atom": 0, "band_gap_eV": 8.92, "magnetic_order": "none"}, "notes_on_the_results": {"notes": ["Spin–orbit coupling doesn't change the gap in r²SCAN on this structure, and so is taken not to change HSE06's.", "The remaining notes are on the crystal's structure and ground state.", "The crystal's relaxation began in space group C2/c with 12 atoms in the primitive cell, and ended within 0.03 Å of the higher symmetry of space group I4_1/a.", "Learned potentials relaxed some other structures of this formula and put them higher, and DFT didn't calculate them, so one may still be lower."], "on_the_method": {"known_error": "In our tests on 19 halides to which it gave over 6 eV, HSE06 was 2 eV narrower than the measured gap on average."}}, "run_times": {"this_property": ["HSE06 single point with band energies (12 atoms, 32 k-points, bands at 6 k-points): 15 s on 16 vCPUs (AMD EPYC).", "r²SCAN+SOC single point with band energies (12 atoms, 75 k-points, with a search for the band edges over many further k-points): 10 s on 16 vCPUs (AMD EPYC).", "Together these used 6.7 vCPU-minutes.", "Of these, the runs added for a study of the band edges with spin–orbit coupling (methods run: r²SCAN+SOC) used 2.7 vCPU-minutes.", "A calculation may also rest on runs that weren't added for it."]}}